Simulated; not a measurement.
{"formula": "Cs2Cd(SeO3)2", "space_group": "R-3m", "property": "relaxed structure and formation energy", "method": {"name": "r²SCAN", "program": "dft", "known_error": "On oxides and halides in our tests, it missed measured formation enthalpies by 0.07 eV per atom and volumes by 1% on average. Its competing phases and elements may have used any of our builds. Put on one zero, their energies agreed within 0.13 meV per atom in nine of ten, but about one magnetic run in fifty ended in another state."}, "notes": ["A learned potential took the relaxation's first steps, and DFT finished it. No distortion of lower symmetry was looked for, except any that an order of spins or orbitals brings, so the crystal may be unstable against one.", "The hull is built from a list of measured and predicted phases of these elements, in the same method. Most of those were relaxed by a learned potential and then loosely by DFT, which in a few left the potential's cell as it was.", "The formation energy is relative to bcc Cs, hcp Cd, trigonal Se and O₂ molecules.", "Our list of phases has no other structure of this formula, so none was compared.", "The gap in r²SCAN is typically 20 to 30% too narrow, by our tests."], "values": {"formation_energy_eV_per_atom": -1.404, "energy_above_hull_meV_per_atom": 0, "cohesive_energy_eV_per_atom": 3.63, "band_gap_eV": 4.36, "gap_is_direct": false, "least_direct_gap_eV": 4.53, "density_g_per_cm3": 5.09, "volume_Å3_per_atom": 18.76, "magnetic_order": "none", "dimensions_of_bonding": 3, "is_polar": false, "nearest_neighbours_Å": {"Se–O": 1.7, "Cd–O": 2.35, "Cs–O": 3.21}, "neighbours": {"Cs": "9 O (6 at 3.21 and 3 at 3.26 Å) and 1 Se at 3.57 Å [3 more Se at 3.95 Å]", "Cd": "6 O at 2.35 Å [CdO₆ octahedron, angles 85 to 95°]", "Se": "3 O at 1.70 Å and 1 Cs at 3.57 Å", "O": "1 Se at 1.70 Å, 1 Cd at 2.35 Å (Se–O–Cd 116°) and 3 Cs (2 at 3.21 and 1 at 3.26 Å)"}, "shortest_distances_of_other_pairs_Å": {"Cs–Cs": 3.64}, "lowest_mixture_of_other_formulas": [{"formula": "Cs2SeO4", "space_group": "Pnma", "share_of_atoms": 0.636, "formation_energy_eV_per_atom": -1.561, "structure_is_from": "the Materials Project"}, {"formula": "CdSeO3", "space_group": "Pnma", "share_of_atoms": 0.303, "formation_energy_eV_per_atom": -1.119, "structure_is_from": "the Materials Project"}, {"formula": "CdSe", "space_group": "P6_3mc", "share_of_atoms": 0.061, "formation_energy_eV_per_atom": -0.765, "structure_is_from": "the Materials Project"}], "energy_above_that_mixture_meV_per_atom": -25}, "measured": ["Measured at 298 K: a = 5.825 Å and c = 20.801 Å (Lü et al., Journal of Solid State Chemistry, 2017; COD 1560329). The relaxed volume is 1.3% larger. In the measured cell, the relaxed fractional coordinates put every atom within 0.03 Å of its measured place.", "Measured: volume 18.52 Å³/atom (298 K, diffraction)."], "structure": {"cell": {"a": 5.837, "c": 20.978}, "sites": [["Cs", "6c", 0, 0, 0.1993], ["Cd", "3a", 0, 0, 0], ["Se", "6c", 0, 0, 0.3694], ["O", "18h", 0.1527, 0.8473, 0.5962]], "relaxed_in": "r²SCAN", "before_relaxation": {"source": "a measured one from the Crystallography Open Database", "space_group": "R-3m", "cell": {"a": 5.825, "c": 20.801}, "sites": [["Cs", "6c", 0, 0, 0.1983], ["Cd", "3a", 0, 0, 0], ["Se", "6c", 0, 0, 0.3695], ["O", "18h", 0.1526, 0.8474, 0.5963]]}}, "notes_on_the_results": {"notes": ["Through its 6 O, Cd shares corners with 6 Se. Through its 3 O, Se shares corners with 3 Cd. That count leaves out Cs.", "The relaxed crystal is itself among the listed phases, and the Materials Project or the COD lists a sample in its space group.", "No moments survive from a start with parallel spins.", "The band gap is indirect, from a point near k = (0.26, 0.21, 1.5) to Γ. The least direct gap lies at the zone-boundary point k = (0, 0, 1.5). Here k is in the reciprocal axes of the conventional cell."]}, "run_times": {"relaxation_and_ground_state": ["r²SCAN single point, 2 runs (11 atoms): 9 s (4×4×4 k-mesh, spin-polarised) and 11 s (196 k-points) on 4 vCPUs (AMD EPYC).", "r²SCAN relaxation (11 atoms, 4×4×4 k-mesh, 5 steps): 13 s on 4 vCPUs (AMD EPYC).", "r²SCAN single point with band energies, 3 runs (11 atoms, 4×4×4 k-mesh): from 7 s (bands at 15 k-points) to 12 s (bands at 40 k-points) on 4 vCPUs (AMD EPYC), summing to 31 s.", "Together these used 4.3 vCPU-minutes."]}}